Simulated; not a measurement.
{"formula": "CrIr2Al8", "space_group": "Immm", "property": "magnetic moments under pressure", "method": {"name": "r²SCAN, from cells of slightly less and more volume with the shape and atoms relaxed, at 0 K", "program": "dft", "known_error": "In our tests of r²SCAN on three strongly magnetic metals, the net moment's fall with pressure was within 12% of the measured one in two of them, but three times too small in YFe₂, and in 29 crystals whose d ln m/d ln V was 1 or more, another meta-GGA found no magnetic order in half, and typically differed by a factor of two in the rest."}, "notes": ["The values leave out spin–orbit coupling.", "The remaining notes are on the crystal's structure and ground state.", "r²SCAN puts the magnetic metals Cr, Fe and Co too low in energy beside many of their compounds, so one that has been made can seem unstable, most of all where that element is among its competing phases.", "r²SCAN can give a metal moments that are too large, or that the real one lacks, and can choose the wrong order."], "values": {"log_moment_slope_with_log_volume": 6.12, "hydrostatic_bulk_modulus_GPa": 145}, "structure": {"cell": {"a": 4.028, "b": 7.409, "c": 10.863}, "sites": [["Cr", "2a", 0, 0, 0], ["Ir", "4i", 0, 0, 0.2983], ["Al", "4h", 0, 0.1877, 0.5], ["Al", "4j", 0.5, 0, 0.1438], ["Al", "8l", 0, 0.2785, 0.1583]], "relaxed_in": "r²SCAN", "starting_structure": "a calculated one from the Alexandria database"}, "ground_state": {"method": "r²SCAN", "program": "dft", "energy_above_hull_meV_per_atom": 32, "magnetic_order": "antiferromagnetic"}, "notes_on_the_results": {"notes": ["With 2% less and more volume (steps of 0.02 in ln V), and the shape and atoms relaxed, in the same magnetic order, the pressure changes by +3.07 and −2.72 GPa, which is a bulk modulus of 145 GPa. Each 1% of volume changes a by 0.26%, b by 0.38% and c by 0.37%.", "The integral of the spin density's size, which is 0.18 μB per atom, changes by −9.75% when squeezed and by +14.73% when stretched, so d ln m/d ln V is 6.12."]}, "run_times": {"this_property": ["r²SCAN relaxation in a fixed cell, 8 runs (22 atoms, 270 k-points, spin-polarised): from 29 s (3 steps) to 44 s (4 steps) on 16 vCPUs (AMD EPYC), summing to 4.6 min."]}}